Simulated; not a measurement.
{"material": "an amorphous solid of 57.5% CaO, 27.7% Al₂O₃, 7.9% SiO₂, 6.9% MgO by moles", "nominal_atomic_percent": {"Al": 19.03, "Ca": 19.76, "Mg": 2.38, "O": 56.12, "Si": 2.72}, "how_its_cells_were_made": "The learned potential PET-MAD-S 1.6 cooled 6 melts of about 98 atoms (starting temperature 3200 to 3700 K) at 70 to 81 K/ps, with its pressure corrected to DFT's, to 45% of their starting temperature, and then to 300 K in a few ps. VASP, in r²SCAN+rVV10 without spin, then relaxed each glass's atoms and volume at 0 K. Springs kept the hot anions from pairing. So fast a quench leaves more disorder than a real glass has, and the composition may really crystallise or unmix.", "cell": "Number 3 of 6. One cell's values scatter about the glass's.", "atoms_in_the_cell": {"Al": 18, "Ca": 19, "Mg": 2, "O": 54, "Si": 3}, "structure": {"method": "A learned potential's quench, last relaxed in r²SCAN+rVV10 by our DFT code.", "cubic_cell_side_angstrom": 10.836, "positions_angstrom": {"Al": [[5.62, 6.1, 10.66], [5.71, 9.03, 6.2], [2.67, 9.53, 5.62], [7.38, 7.56, 8.5], [9.0, 7.46, 2.4], [4.51, 3.49, 6.41], [1.95, 1.9, 1.39], [2.66, 3.03, 9.55], [3.42, 7.15, 1.57], [9.86, 9.11, 8.15], [0.26, 7.29, 10.68], [3.1, 10.1, 0.86], [0.77, 0.75, 3.95], [6.48, 2.12, 3.11], [10.82, 7.84, 5.34], [4.7, 4.91, 3.52], [6.29, 1.05, 5.96], [10.62, 10.81, 1.16]], "Ca": [[4.91, 2.69, 0.62], [8.48, 5.02, 10.82], [3.96, 0.71, 8.2], [1.21, 1.83, 6.63], [1.38, 10.28, 9.21], [10.43, 5.31, 8.06], [8.81, 10.07, 4.7], [7.82, 9.01, 0.27], [3.9, 8.34, 8.5], [1.27, 4.98, 1.53], [5.71, 8.16, 3.24], [9.95, 2.74, 2.73], [10.2, 2.13, 9.57], [1.03, 8.59, 2.6], [2.76, 6.39, 5.25], [6.57, 3.38, 8.7], [3.61, 1.83, 4.09], [8.79, 2.79, 6.06], [7.46, 6.61, 5.79]], "Mg": [[7.74, 4.84, 3.45], [8.06, 0.21, 8.22]], "O": [[1.79, 7.07, 0.84], [6.13, 2.73, 6.49], [1.61, 1.77, 8.92], [8.76, 2.79, 0.62], [2.28, 4.53, 8.74], [3.44, 2.12, 6.41], [6.21, 4.47, 10.69], [7.01, 7.05, 10.12], [5.8, 1.0, 4.27], [3.41, 8.85, 2.08], [2.49, 3.32, 0.5], [10.66, 10.55, 2.89], [3.93, 4.34, 4.99], [8.17, 9.13, 8.74], [3.6, 9.95, 10.04], [7.33, 1.28, 9.74], [5.95, 7.84, 7.5], [1.51, 2.13, 3.08], [2.92, 6.66, 7.41], [6.12, 5.85, 3.97], [0.33, 1.62, 0.81], [4.17, 6.29, 9.65], [7.0, 8.74, 5.11], [5.1, 6.93, 1.24], [0.1, 3.77, 6.18], [10.01, 8.09, 1.03], [7.92, 2.89, 3.63], [1.58, 8.36, 4.86], [7.96, 0.7, 6.33], [10.66, 5.6, 10.44], [4.75, 4.7, 7.65], [9.94, 7.84, 3.84], [5.18, 3.33, 2.81], [0.25, 4.64, 3.54], [8.51, 6.52, 7.75], [4.33, 2.53, 9.37], [7.66, 8.57, 2.36], [8.93, 0.15, 0.63], [8.92, 3.52, 8.39], [2.55, 9.9, 7.33], [10.36, 1.37, 4.95], [0.17, 8.23, 9.18], [8.93, 5.02, 5.06], [8.65, 5.78, 2.07], [3.38, 0.9, 1.48], [10.09, 0.04, 8.49], [5.55, 10.62, 6.95], [2.18, 0.15, 4.76], [6.68, 1.36, 1.5], [1.27, 9.99, 0.68], [3.3, 5.9, 2.87], [9.98, 8.89, 6.42], [4.21, 8.67, 5.33], [0.37, 6.21, 5.79]], "Si": [[10.57, 4.88, 5.05], [7.9, 1.44, 0.42], [3.51, 5.51, 8.35]]}}, "density": {"method": "The volume that VASP's r²SCAN+rVV10 gave after the learned potential's quench.", "known_error": "It was 4% from the measured density (root mean square) in 45 oxide glasses and dense films.", "g_per_cm3": 2.93}, "thermal_conductivity": {"method": "Calculated by the harmonic theory of Allen and Feldman, in r²SCAN+rVV10 without spin, by our plane-wave PAW DFT code. That relaxed the cell's atoms again at its volume, to 0.003 eV/Å, and found its force constants by perturbation theory, at 500 eV and Γ. They were interpolated to 4×4×4 wavevectors, with the long-ranged forces of the Born charges. A mode's diffusivity sums its couplings to the others by the heat flux, and we gave that sum's delta function a Gaussian's standard deviation of 1.2 meV, which is four spacings of the lower half of the modes. The modes have Bose–Einstein statistics, and the structure is frozen at every temperature. Anharmonicity, the long free paths of sound waves, any electrons' heat and a film's interfaces are left out.", "known_error": "It usually reads low, and it failed its check on films. For about 55 bulk oxide glasses at room temperature, it gave a median 0.8 of the measured value, and 0.65 to 1.1 for eight in ten. About a quarter of those were measured as diffusivities, which we multiplied by our own heat capacities. For 19 oxide and nitride films the median was 0.8 too, but that range was 0.5 to 1.6, and it predicted the changes between one laboratory's films no better than assuming none. In–Zn and In–Ga–Zn oxides read 0.45 to 0.75, and no oxide of Hf or Zr could be checked. Other temperatures are nearly unchecked, and the cold values can be much lower still, as Si₃N₄'s was at 100 K.", "at_300_k_w_per_m_k": 1.02, "along_x_y_and_z_at_300_k_w_per_m_k": [0.978, 0.985, 1.1], "by_temperature_w_per_m_k": {"100 K": 0.514, "150 K": 0.727, "200 K": 0.865, "250 K": 0.957, "300 K": 1.02, "400 K": 1.1, "500 K": 1.14, "600 K": 1.17}}, "dielectric_response": {"method": "Perturbation theory in r²SCAN+rVV10 by our DFT code, on a shifted 2×2×2 mesh, with the ions' part from the harmonic modes at Γ. One soft mode can dominate that part in a cell.", "known_error": "These weren't themselves checked against measurements. In 356 oxide cells both constants were a median 2% above those of a method in VASP, whose static constant erred by about 25% against measured oxides. That one was 1.6 to 1.8 times too high for five of nine films with much La or Zr, and only 0.4 to 0.6 of the four highest measured constants, those of Nb₂O₅, SrTa₂O₆, LaLuO₃ and a bismuth borate.", "electronic_dielectric_constant": 2.86, "static_dielectric_constant": 11.8, "mean_born_charges_e": {"Al": 2.5, "Ca": 2.33, "Mg": 1.92, "O": -1.89, "Si": 2.95}}, "run_times": ["r²SCAN+rVV10 relaxation, perturbation theory with a field and Allen–Feldman sums in our DFT code (96 atoms): 405 s on 16 vCPUs (AMD EPYC)."]}